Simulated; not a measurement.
{"material": "Fd-3m Gd₂Sn₂O₇(110) on R-3c InF₃(10-14)", "family": "junctions of semiconductors and insulators", "design": {"substrate": "InF3", "film": "Gd2Sn2O7", "fit": 1}, "method": "One abrupt interface between two stoichiometric slabs in vacuum, at 0 K, with the film strained to the substrate. Indices are on the axes of each space group's standard setting. Each crystal was relaxed beforehand in r²SCAN+rVV10 in VASP. The learned potential PET-MAD ranked its faces and endings, and with D3 chose the arrangement, and but for magnetic metals and some other magnets set the film's thinning and inner displacements and each slab's far face, which DFT holds as they are. r²SCAN+rVV10 in our DFT code (PAW, 480 eV, dipole correction) relaxed up to 6 Å on each side of the interface, and the same atoms of each slab alone, for up to three pairs of endings. The values are those of the pair with the highest work of separation less the cost of its two cuts, which is the potential's less what the bare slabs gain in DFT. That pair's bare substrate is then looked up in a table, made once beforehand, of the slabs that this library's calculations relaxed for the same cut of that face. The lowest in the same cell and on the same k-mesh is taken, unless one on another mesh, or in a smaller cell that tiles this one, is clearly lower. Any with more paired anions is passed over. The table's slab is run as it stands, in this cell and on this k-mesh, and here it's 0.10 J/m² lower than the search's own. So the work of separation, the substrate's bare levels and the dipole are that slab's. The bare film is the search's own, and may not be its lowest. The field that carries the joined cell's band edges to the interface is still fitted with the search's own slab. Band edges are those of the unstrained bulk crystals in HSE06, plus any spin–orbit shift, lined up by the atoms' potentials in each slab's middle, and followed to the interface along any field there. The spin–orbit shifts of InF₃ and Gd₂Sn₂O₇ are from r²SCAN in VASP.", "check_against_measurements": {"summary": "The valence offsets were compared with published measurements on 103 pairs, whatever face was measured, and the conduction offsets on 40, many of them derived from measured gaps. They were 0.91 and 0.93 eV off (root mean square). Half of the valence offsets were within 0.38 eV, but 19 missed by over 1 eV, and the worst by 3.9 eV. Sorted afterwards, those with a face that is said to be made neutral by a partly filled plane, or with a warning of a field, did no better than predicting no change, and those with a gap of over 6 eV were about 1.2 eV off. The work and the dipole are unchecked. About a fifth of the library was added after this comparison: most of its magnets, ordered alloys and semimetals, every crystal of over 24 atoms, and those with Pr, Nd or a noble gas.", "properties": {"valence offset": {"bar": "missed, with a mean error in a change of 0.92 eV, against a bar of 0.35 and 1.76 for predicting no change", "least_change_taken_as_resolved": "0.95 eV"}, "conduction offset": {"bar": "missed, with a mean error in a change of 0.70 eV, against a bar of 0.35 and 1.42 for predicting no change", "least_change_taken_as_resolved": "0.95 eV"}}}, "known_limit": "Where our DFT code holds a lanthanide's 4f shell in the core, it uses pslibrary's PAW files with an added f projector. That projector was set by agreement with VASP, so a repeat in VASP isn't wholly independent. Our DFT code often warns that a k-mesh, which is shifted off Γ, lacks the crystal's symmetry. For 107 bulk crystals with that warning, the HSE06 gaps were within 0.1 eV of VASP's. Its effect on the slabs is untested.", "warnings": ["The 4f electrons of Gd are held in the core, as for a trivalent atom, by pslibrary's PAW files with an added f projector that was set by agreement with VASP.", "Nothing tests how far the two crystals would react in time, or whether this interface could be grown. Other faces, endings or oxygen contents can give very different values."], "caution": "Some of these results are doubtful; see the notes after them.", "substrate": {"formula": "InF3", "space_group": "R-3c", "lattice_lengths_A": [5.083, 5.083, 14.821], "face": "(10-14)", "cells_in_the_ending": 1, "outer_planes_before_relaxing": "F₂, In₂F₂ at 1.0 Å, F₂ at 1.9 Å, F₂ at 2.8 Å", "on_the_relaxed_bare_face": "each element's outermost atom lies at a depth of 0.0 Å for F and 1.6 Å for In", "hse06_gap_eV": 6.44, "r2scan_rvv10_gap_without_spin_orbit_coupling_eV": 5.04, "spin_orbit_coupling_included": true, "bare_ionisation_energy_eV": 11.2, "bare_electron_affinity_eV": 4.77}, "film": {"formula": "Gd2Sn2O7", "space_group": "Fd-3m", "lattice_lengths_A": [10.43, 10.43, 10.43], "face": "(110)", "cells_in_the_ending": 1, "outer_planes_before_relaxing": "GdSnO₂, O₂ at 0.6 Å, Gd₂Sn₂O₆ at 2.1 Å (the cut goes through a plane of Gd₂Sn₂O₄, and leaves it partly filled, with GdSnO₂)", "on_the_relaxed_bare_face": "each element's outermost atom lies at a depth of 0.0 Å for O, 0.2 Å for Sn and 0.3 Å for Gd", "note": "The lattice lengths are the unstrained crystal's, and the bare levels the strained film's.", "hse06_gap_eV": 4.55, "r2scan_rvv10_gap_without_spin_orbit_coupling_eV": 3.6, "spin_orbit_coupling_included": true, "bare_ionisation_energy_eV": 6.97, "bare_electron_affinity_eV": 2.42}, "fit": "1 cell of Gd₂Sn₂O₇(110) on 2 of InF₃(10-14), with [1-10] along [20-2-1], in 78.0 Å² and 222 atoms; the film is strained by +4.0% and −2.5% in the plane and −0.5% along its normal", "values": {"valence_offset_eV": 3.56, "conduction_offset_eV": 1.68, "work_of_separation_J_per_m2": 1.75, "shortest_distance_across_A": 2.02, "interface_dipole_eV": -0.67, "alignment": "staggered (type II), with the lower conduction edge in InF₃ and the higher valence edge in Gd₂Sn₂O₇"}, "standard_errors": {}, "definitions": {"valence_offset_eV": "The film's valence edge less the substrate's.", "conduction_offset_eV": "The film's conduction edge less the substrate's.", "work_of_separation_J_per_m2": "The energy to part the interface into two relaxed slabs, with the film still strained.", "shortest_distance_across_A": "The shortest distance between an atom of the substrate and one of the film.", "interface_dipole_eV": "How far joining raises the film's levels against the substrate's, from where a common vacuum level puts them."}, "search": ["the learned potential PET-MAD, with D3's dispersion, relaxed 32 placings, and has a work of separation of 1.91 J/m² for this one, against its own bare slabs", "InF₃ ends, before relaxing and in one cell of its face, in F₂, In₂F₂ at 1.0 Å, F₂ at 1.9 Å, F₂ at 2.8 Å", "Gd₂Sn₂O₇ ends, before relaxing and in one cell of its face, in GdSnO₂, O₂ at 0.6 Å, Gd₂Sn₂O₆ at 2.1 Å (the cut goes through a plane of Gd₂Sn₂O₄, and leaves it partly filled, with GdSnO₂)", "the potential has no spin, and was given Y in place of Gd"], "other_endings": [], "bonding": "shortest distance across 2.02 Å (O–In, the film's atom first); contacts within 1.17 times their covalent radii and 0.7 Å of both atoms' shortest: O–In 3.8 per nm² at 2.02–2.16 Å, Sn–F 2.6 per nm² at 2.08–2.11 Å, Gd–F 3.8 per nm² at 2.26–2.92 Å", "structure": {"cell_A": [[0.0, 7.672, 0.0], [-10.165, 0.0, 0.0], [0.0, 0.0, 51.84]], "symbols": "F F In In F F F F F F In In F F F F F F In In F F F F F F In In F F F F F F In In F F F F F F In In F F F F F F In In F F F F F F In In F F F F F F In In F F F F F F In In F F F F F F In In F F F F F F In In F F F F F F In In F F F F F F In In F F F F O O Gd Sn O O Gd Gd Sn Sn O O O O O O O O O O Gd Gd Sn Sn O O O O Gd Gd Sn Sn O O O O O O O O O O Gd Gd Sn Sn O O O O Gd Gd Sn Sn O O O O O O O O O O Gd Gd Sn Sn O O O O Gd Gd Sn Sn O O O O O O O O O O Gd Gd Sn Sn O O O O Gd Gd Sn Sn O O O O O O O O Gd Sn O O", "substrate_atoms": 112, "positions_from_the_learned_potential_A": [[-3.97, 3.41, 6.63], [-1.13, 7.29, 6.67], [-5.15, 6.64, 8.15], [-5.02, 2.79, 8.14], [-4.26, 0.86, 8.26], [-0.81, 4.7, 8.24], [-1.64, 2.08, 9.05], [-3.43, 5.92, 9.05], [-0.92, 6.97, 10.01], [-4.15, 3.14, 9.99], [-2.52, 2.33, 10.96], [-2.57, 6.17, 10.96], [-1.75, 4.26, 10.98], [-3.33, 0.43, 10.98], [-4.25, 5.42, 11.9], [-0.84, 1.59, 11.9], [-3.41, 2.64, 12.82], [-1.67, 6.48, 12.82], [-5.08, 5.71, 13.78], [-5.08, 1.87, 13.78], [-4.28, 7.63, 13.78], [-0.81, 3.79, 13.78], [-1.67, 1.11, 14.75], [-3.41, 4.94, 14.75], [-0.87, 6.01, 15.65], [-4.21, 2.17, 15.65], [-2.54, 1.4, 16.62], [-2.54, 5.24, 16.62], [-1.74, 3.32, 16.62], [-3.35, 7.16, 16.62], [-4.21, 4.47, 17.59], [-0.87, 0.64, 17.59], [-3.41, 1.7, 18.49], [-1.67, 5.54, 18.49], [-5.08, 4.77, 19.45], [-5.08, 0.94, 19.45], [-4.28, 6.69, 19.45], [-0.81, 2.85, 19.45], [-1.67, 0.17, 20.42], [-3.41, 4.0, 20.42], [-1.0, 5.1, 21.28], [-4.28, 1.28, 21.34], [-2.57, 0.56, 22.2], [-2.65, 4.38, 22.32], [-1.79, 2.48, 22.34], [-3.4, 6.32, 22.57], [-4.2, 3.69, 23.59], [-0.86, 7.36, 22.98], [-3.49, 1.17, 23.98], [-1.56, 4.64, 24.13], [-5.42, 3.68, 25.3], [-4.5, 7.53, 25.16], [-4.61, 5.57, 25.59], [-0.77, 1.72, 25.14], [-2.33, 7.02, 25.41], [-4.26, 3.22, 27.02], [-9.05, 3.41, 6.63], [-6.21, 7.29, 6.67], [-0.06, 6.64, 8.15], [-10.1, 2.79, 8.14], [-9.34, 0.86, 8.26], [-5.89, 4.7, 8.24], [-6.72, 2.08, 9.05], [-8.52, 5.92, 9.05], [-6.01, 6.97, 10.01], [-9.23, 3.14, 9.99], [-7.6, 2.33, 10.96], [-7.65, 6.17, 10.96], [-6.83, 4.26, 10.98], [-8.42, 0.43, 10.98], [-9.33, 5.42, 11.9], [-5.92, 1.59, 11.9], [-8.49, 2.64, 12.82], [-6.76, 6.48, 12.82], [-10.17, 5.71, 13.78], [-10.17, 1.87, 13.78], [-9.36, 7.63, 13.78], [-5.89, 3.79, 13.78], [-6.76, 1.11, 14.75], [-8.49, 4.94, 14.75], [-5.95, 6.01, 15.65], [-9.3, 2.17, 15.65], [-7.62, 1.4, 16.62], [-7.62, 5.24, 16.62], [-6.82, 3.32, 16.62], [-8.43, 7.16, 16.62], [-9.3, 4.47, 17.59], [-5.95, 0.64, 17.59], [-8.49, 1.7, 18.49], [-6.76, 5.54, 18.49], [-10.17, 4.77, 19.45], [-10.17, 0.94, 19.45], [-9.36, 6.69, 19.45], [-5.89, 2.85, 19.45], [-6.76, 0.17, 20.42], [-8.49, 4.0, 20.42], [-5.84, 4.99, 21.38], [-9.2, 1.16, 21.33], [-7.55, 0.38, 22.35], [-7.57, 4.22, 22.22], [-6.78, 2.31, 22.49], [-8.31, 6.15, 22.19], [-9.42, 3.51, 22.86], [-5.9, 7.4, 23.57], [-8.59, 0.4, 24.19], [-6.76, 4.69, 24.09], [-10.08, 3.56, 24.78], [-0.34, 7.32, 24.93], [-9.1, 5.58, 24.76], [-5.82, 1.61, 25.47], [-4.19, 0.22, 27.17], [-8.17, 2.68, 25.06], [-9.32, 3.77, 45.21], [-9.33, 7.28, 45.2], [-8.06, 1.69, 44.92], [-8.23, 5.52, 44.98], [-6.77, 7.07, 44.85], [-6.77, 3.96, 44.85], [-0.44, 7.44, 43.21], [-0.43, 3.61, 43.21], [-5.62, 7.36, 43.23], [-5.62, 3.68, 43.23], [-9.19, 1.69, 43.19], [-1.53, 5.52, 43.12], [-4.76, 5.52, 43.13], [-6.22, 1.68, 43.49], [-8.93, 5.51, 43.14], [-1.81, 1.68, 43.29], [-6.83, 7.2, 41.63], [-4.23, 0.11, 41.84], [-4.23, 3.26, 41.84], [-6.83, 3.84, 41.63], [-2.93, 5.53, 41.51], [-8.13, 1.69, 41.3], [-8.07, 5.52, 41.37], [-2.91, 1.69, 41.56], [-9.32, 3.88, 41.13], [-1.75, 3.33, 41.11], [-1.75, 0.05, 41.11], [-9.32, 7.16, 41.13], [-5.51, 3.6, 39.6], [-5.51, 7.44, 39.6], [-0.43, 3.6, 39.6], [-0.43, 7.44, 39.6], [-4.26, 5.52, 39.6], [-6.76, 1.69, 39.6], [-9.72, 1.68, 39.6], [-1.3, 5.53, 39.6], [-3.86, 1.69, 39.6], [-7.16, 5.51, 39.6], [-1.71, 3.31, 38.04], [-9.31, 3.9, 38.04], [-9.32, 7.14, 38.04], [-1.7, 0.07, 38.04], [-8.05, 1.69, 37.76], [-2.97, 5.52, 37.76], [-2.97, 1.69, 37.76], [-8.05, 5.52, 37.76], [-4.23, 0.06, 37.49], [-6.8, 7.15, 37.49], [-6.79, 3.91, 37.49], [-4.24, 3.3, 37.49], [-0.43, 7.44, 35.93], [-0.43, 3.6, 35.93], [-5.51, 7.44, 35.93], [-5.51, 3.6, 35.93], [-9.35, 1.69, 35.93], [-1.67, 5.52, 35.93], [-4.64, 5.52, 35.93], [-6.38, 1.69, 35.93], [-8.95, 5.53, 35.93], [-2.08, 1.67, 35.93], [-6.8, 7.15, 34.37], [-4.23, 0.06, 34.37], [-4.24, 3.3, 34.37], [-6.79, 3.91, 34.37], [-2.97, 5.52, 34.1], [-8.05, 1.69, 34.1], [-8.05, 5.52, 34.1], [-2.97, 1.69, 34.1], [-9.31, 3.89, 33.82], [-1.71, 3.31, 33.82], [-1.7, 0.07, 33.82], [-9.32, 7.14, 33.82], [-5.46, 3.58, 32.25], [-5.45, 7.47, 32.25], [-0.45, 3.62, 32.28], [-0.45, 7.43, 32.29], [-4.27, 5.52, 32.28], [-6.73, 1.69, 32.31], [-9.72, 1.69, 32.29], [-1.28, 5.52, 32.35], [-3.84, 1.68, 32.23], [-7.13, 5.51, 32.28], [-1.78, 3.34, 30.79], [-9.33, 3.9, 30.75], [-9.33, 7.15, 30.75], [-1.78, 0.04, 30.8], [-8.07, 1.7, 30.49], [-3.01, 5.52, 30.34], [-2.94, 1.68, 30.33], [-8.04, 5.52, 30.5], [-4.25, 0.09, 30.1], [-6.82, 7.22, 30.22], [-6.83, 3.82, 30.19], [-4.25, 3.25, 30.08], [-0.48, 7.48, 28.8], [-0.47, 3.6, 28.78], [-5.57, 7.37, 28.62], [-5.57, 3.62, 28.61], [-9.17, 1.7, 28.62], [-1.52, 5.54, 28.84], [-4.85, 5.5, 28.8], [-6.33, 1.66, 28.48], [-8.86, 5.54, 28.7], [-1.79, 1.69, 28.66], [-6.86, 7.03, 26.99], [-6.82, 4.01, 26.94], [-7.92, 1.41, 26.84], [-8.29, 5.52, 26.83], [-9.76, 4.06, 26.73], [-9.53, 7.27, 26.72]], "relaxed_positions_A": [[-3.97, 3.41, 6.63], [-1.13, 7.29, 6.67], [-5.15, 6.64, 8.15], [-5.02, 2.79, 8.14], [-4.26, 0.86, 8.26], [-0.81, 4.7, 8.24], [-1.64, 2.08, 9.05], [-3.43, 5.92, 9.05], [-0.92, 6.97, 10.01], [-4.15, 3.14, 9.99], [-2.52, 2.33, 10.96], [-2.57, 6.17, 10.96], [-1.75, 4.26, 10.98], [-3.33, 0.43, 10.98], [-4.25, 5.42, 11.9], [-0.84, 1.59, 11.9], [-3.41, 2.64, 12.82], [-1.67, 6.48, 12.82], [-5.08, 5.71, 13.78], [-5.08, 1.87, 13.78], [-4.28, 7.63, 13.78], [-0.81, 3.79, 13.78], [-1.67, 1.11, 14.75], [-3.41, 4.94, 14.75], [-0.87, 6.01, 15.65], [-4.21, 2.17, 15.65], [-2.54, 1.4, 16.62], [-2.54, 5.24, 16.62], [-1.74, 3.32, 16.62], [-3.35, 7.16, 16.62], [-4.21, 4.47, 17.59], [-0.87, 0.64, 17.59], [-3.41, 1.7, 18.49], [-1.67, 5.54, 18.49], [-5.08, 4.77, 19.45], [-5.08, 0.94, 19.45], [-4.28, 6.69, 19.45], [-0.81, 2.85, 19.45], [-1.67, 0.17, 20.42], [-3.41, 4.0, 20.42], [-1.02, 5.09, 21.25], [-4.25, 1.28, 21.3], [-2.57, 0.53, 22.23], [-2.65, 4.36, 22.34], [-1.79, 2.46, 22.3], [-3.4, 6.3, 22.48], [-4.2, 3.67, 23.56], [-0.84, 7.34, 22.96], [-3.55, 1.15, 23.95], [-1.54, 4.64, 24.11], [-5.4, 3.71, 25.3], [-4.56, 7.55, 25.2], [-4.51, 5.56, 25.49], [-0.74, 1.71, 25.08], [-2.34, 7.04, 25.32], [-4.25, 3.24, 27.01], [-9.05, 3.41, 6.63], [-6.21, 7.29, 6.67], [-0.06, 6.64, 8.15], [-10.1, 2.79, 8.14], [-9.34, 0.86, 8.26], [-5.89, 4.7, 8.24], [-6.72, 2.08, 9.05], [-8.52, 5.92, 9.05], [-6.01, 6.97, 10.01], [-9.23, 3.14, 9.99], [-7.6, 2.33, 10.96], [-7.65, 6.17, 10.96], [-6.83, 4.26, 10.98], [-8.42, 0.43, 10.98], [-9.33, 5.42, 11.9], [-5.92, 1.59, 11.9], [-8.49, 2.64, 12.82], [-6.76, 6.48, 12.82], [-10.17, 5.71, 13.78], [-10.17, 1.87, 13.78], [-9.36, 7.63, 13.78], [-5.89, 3.79, 13.78], [-6.76, 1.11, 14.75], [-8.49, 4.94, 14.75], [-5.95, 6.01, 15.65], [-9.3, 2.17, 15.65], [-7.62, 1.4, 16.62], [-7.62, 5.24, 16.62], [-6.82, 3.32, 16.62], [-8.43, 7.16, 16.62], [-9.3, 4.47, 17.59], [-5.95, 0.64, 17.59], [-8.49, 1.7, 18.49], [-6.76, 5.54, 18.49], [-10.17, 4.77, 19.45], [-10.17, 0.94, 19.45], [-9.36, 6.69, 19.45], [-5.89, 2.85, 19.45], [-6.76, 0.17, 20.42], [-8.49, 4.0, 20.42], [-5.88, 4.99, 21.35], [-9.19, 1.17, 21.29], [-7.55, 0.39, 22.37], [-7.59, 4.24, 22.26], [-6.78, 2.33, 22.41], [-8.32, 6.17, 22.13], [-9.46, 3.53, 22.82], [-5.91, 7.41, 23.55], [-8.6, 0.42, 24.17], [-6.69, 4.74, 24.04], [-10.05, 3.56, 24.78], [-0.33, 7.29, 24.93], [-9.09, 5.58, 24.7], [-5.8, 1.63, 25.44], [-4.16, 0.23, 27.18], [-8.11, 2.73, 24.94], [-9.32, 3.77, 45.25], [-9.32, 7.28, 45.25], [-8.06, 1.7, 44.97], [-8.22, 5.52, 45.03], [-6.76, 7.08, 44.89], [-6.76, 3.96, 44.89], [-0.43, 7.44, 43.25], [-0.43, 3.61, 43.25], [-5.62, 7.36, 43.27], [-5.62, 3.69, 43.27], [-9.19, 1.69, 43.23], [-1.52, 5.53, 43.16], [-4.75, 5.52, 43.17], [-6.22, 1.69, 43.53], [-8.93, 5.51, 43.19], [-1.81, 1.69, 43.33], [-6.82, 7.2, 41.67], [-4.23, 0.11, 41.88], [-4.22, 3.26, 41.89], [-6.82, 3.84, 41.67], [-2.93, 5.53, 41.55], [-8.13, 1.69, 41.34], [-8.07, 5.52, 41.41], [-2.91, 1.69, 41.6], [-9.31, 3.88, 41.17], [-1.74, 3.33, 41.15], [-1.75, 0.05, 41.15], [-9.32, 7.17, 41.18], [-5.51, 3.61, 39.64], [-5.51, 7.44, 39.64], [-0.43, 3.61, 39.64], [-0.42, 7.44, 39.64], [-4.26, 5.52, 39.64], [-6.75, 1.69, 39.64], [-9.71, 1.68, 39.64], [-1.3, 5.53, 39.64], [-3.86, 1.7, 39.64], [-7.15, 5.51, 39.64], [-1.71, 3.31, 38.08], [-9.31, 3.9, 38.08], [-9.32, 7.14, 38.08], [-1.7, 0.07, 38.08], [-8.05, 1.69, 37.81], [-2.97, 5.52, 37.8], [-2.97, 1.69, 37.8], [-8.05, 5.52, 37.81], [-4.22, 0.06, 37.53], [-6.79, 7.15, 37.53], [-6.78, 3.91, 37.53], [-4.23, 3.3, 37.53], [-0.42, 7.44, 35.97], [-0.42, 3.6, 35.97], [-5.51, 7.44, 35.97], [-5.51, 3.61, 35.97], [-9.34, 1.69, 35.97], [-1.67, 5.52, 35.97], [-4.63, 5.52, 35.97], [-6.38, 1.69, 35.97], [-8.94, 5.53, 35.97], [-2.07, 1.68, 35.97], [-6.79, 7.15, 34.41], [-4.22, 0.06, 34.41], [-4.23, 3.3, 34.41], [-6.78, 3.91, 34.41], [-2.97, 5.53, 34.14], [-8.05, 1.69, 34.14], [-8.05, 5.52, 34.14], [-2.97, 1.69, 34.14], [-9.31, 3.9, 33.87], [-1.71, 3.31, 33.86], [-1.7, 0.07, 33.86], [-9.32, 7.14, 33.87], [-5.46, 3.58, 32.31], [-5.45, 7.47, 32.3], [-0.45, 3.62, 32.32], [-0.44, 7.43, 32.33], [-4.27, 5.52, 32.3], [-6.73, 1.69, 32.32], [-9.73, 1.69, 32.28], [-1.27, 5.53, 32.36], [-3.84, 1.69, 32.26], [-7.14, 5.52, 32.3], [-1.78, 3.35, 30.83], [-9.33, 3.92, 30.77], [-9.33, 7.14, 30.77], [-1.78, 0.03, 30.82], [-8.08, 1.7, 30.52], [-3.0, 5.52, 30.36], [-2.93, 1.68, 30.36], [-8.03, 5.53, 30.51], [-4.24, 0.09, 30.1], [-6.84, 7.22, 30.19], [-6.84, 3.83, 30.18], [-4.23, 3.26, 30.08], [-0.47, 7.48, 28.82], [-0.47, 3.59, 28.79], [-5.56, 7.38, 28.63], [-5.55, 3.62, 28.62], [-9.16, 1.7, 28.58], [-1.53, 5.54, 28.78], [-4.85, 5.5, 28.77], [-6.3, 1.67, 28.44], [-8.83, 5.56, 28.69], [-1.79, 1.69, 28.68], [-6.79, 7.03, 26.91], [-6.8, 4.01, 26.92], [-7.91, 1.47, 26.8], [-8.24, 5.54, 26.83], [-9.67, 4.04, 26.71], [-9.49, 7.27, 26.69]], "largest_force_eV_per_A": 0.017}, "notes_on_the_results": {"warnings": ["Gd₂Sn₂O₇'s bare levels, and so the dipole, are those of its partly filled plane, and may be far from a real surface's. So may the line-up, where the crystals hardly bond.", "The joined cell has rearranged, moving an atom of F in InF₃ by 3.0 Å, and another search could end elsewhere.", "Alone, the slab of InF₃ has rearranged, moving an atom of F by 2.0 Å. Its bare levels are that slab's, and the work is measured against it.", "The calculated cell of InF₃ differs in shape from its measured one by over 5%, so the fit and the strains may not be the real crystal's.", "The method joins the film to the table's slab again only where under 0.5 J/m² of work is left, so this joined cell is the search's own, and may not be the lowest. A lower one would have a higher work, and could have another line-up and dipole.", "The comparison with measurements had each search's own bare slabs and joined cell, so it doesn't test a work that is found this way."]}, "run_times": ["structure search with the learned potential PET-MAD and D3 (222 atoms): 953 s on 16 vCPUs (AMD EPYC).", "r²SCAN+rVV10 potentials and edges of a bulk crystal in our DFT code (8 atoms): 10 s on 16 vCPUs (AMD EPYC).", "HSE06 band edges of a bulk crystal in our DFT code (8 atoms): 8 s on 16 vCPUs (Intel Xeon).", "r²SCAN+rVV10 potentials and edges of a bulk crystal in our DFT code (22 atoms): 8 s on 16 vCPUs (AMD EPYC).", "HSE06 band edges of a bulk crystal in our DFT code (22 atoms): 67 s on 60 vCPUs (AMD EPYC).", "r²SCAN+rVV10 relaxation of a slab in our DFT code, 3 runs (110 to 222 atoms): 265 to 3,638 s each on 16 vCPUs (AMD EPYC, Intel Xeon).", "r²SCAN+rVV10 single point of a slab in our DFT code, 2 runs (110 to 222 atoms): 240 to 1,502 s each on 16 vCPUs (Intel Xeon).", "r²SCAN+rVV10 relaxation of a slab in our DFT code (112 atoms): 63 s on 16 vCPUs (AMD EPYC).", "r²SCAN+rVV10 single point of a slab in our DFT code (112 atoms): 58 s on 16 vCPUs (Intel Xeon).", "r²SCAN+rVV10 single point of the table's slab in our DFT code (112 atoms): 53 s on 16 vCPUs (AMD EPYC).", "HSE06 band edges of InF₃, at listed points and over the zone, in our DFT code (8 atoms): 15 s on 16 vCPUs (Intel Xeon).", "HSE06 band edges of Gd₂Sn₂O₇, at listed points and over the zone, in our DFT code (22 atoms): 43 s on 16 vCPUs (Intel Xeon)."]}